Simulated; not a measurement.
{"formula": "CaZrCu2", "space_group": "P4/mmm", "property": "plasma frequency and Fermi velocity", "method": {"name": "r²SCAN", "program": "The DFT code and BoltzTraP2 26.3.1", "known_error": "In our tests on 28 metals, its plasma frequencies missed the measured ones by 13% in the median and were mostly too high, most of all in the magnets Fe and FeSn, at 1.7 and 2.6 times the measured."}, "notes": ["BoltzTraP2 interpolated the bands from 330 irreducible k-points. The sums over the Fermi surface are at 300 K, without spin–orbit coupling. The plasma frequency is Drude's, unscreened. All electrons are taken to have one mean free path λ, which isn't calculated. Correlations that make electrons heavier are left out.", "These are the figures of the magnetic order that is given, and can change much with that order."], "caution": "The crystal's structure or ground state is in some doubt; see the notes after the results.", "values": {"plasma_frequency_eV": 3.83, "rms_fermi_velocity_1e5_m_per_s": 4.07, "resistivity_times_mean_free_path_1e-16_ohm_m2": 14.7, "lowest_plasma_frequency_eV": 2.15, "highest_plasma_frequency_eV": 4.44, "resistivity_times_mean_free_path_along_best_axis_1e-16_ohm_m2": 11.2, "resistivity_times_mean_free_path_along_worst_axis_1e-16_ohm_m2": 39.1}, "structure": {"cell": {"a": 3.363, "c": 6.919}, "sites": [["Ca", "1a", 0, 0, 0], ["Zr", "1b", 0, 0, 0.5], ["Cu", "2h", 0.5, 0.5, 0.2993]], "relaxed_in": "r²SCAN", "starting_structure": "a calculated one from the Alexandria database"}, "ground_state": {"method": "r²SCAN", "program": "dft", "energy_above_hull_meV_per_atom": 77, "magnetic_order": "antiferromagnetic", "kind_of_order_is_decided_in_this_method": false}, "notes_on_the_results": {"notes": ["The plasma frequency is 4.44 eV in the ab plane and 2.15 along c, with a root mean square of 3.83. On their own k-mesh, these sums have 0.66 states per eV and atom at the Fermi level.", "The resistivity times λ is 11.2 × 10⁻¹⁶ Ω m² in the ab plane and 39.1 along c, with a harmonic mean of 14.7.", "The remaining notes are on the crystal's structure and ground state.", "The magnetic order is undecided, since the lowest states are too close to rank with confidence. DFT often gives a metal weak moments that the real one lacks, so this one's may not be real."]}, "run_times": {"this_property": ["r²SCAN single point with band energies, 5 runs (8 atoms, 1,350 k-points, spin-polarised): from 19 s (bands at 63 k-points) to 38 s (bands at 320 k-points) on 16 vCPUs, summing to 2.5 min.", "BoltzTraP2, band interpolation and Boltzmann transport, 3 runs (8 atoms, 14 bands): from 5 s (63 irreducible k-points) to 7 s (330 irreducible k-points) on 4 vCPUs (AMD EPYC), summing to 18 s.", "Together these used 41 vCPU-minutes."]}}